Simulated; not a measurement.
{"formula": "CdSe", "space_group": "P6_3mc", "property": "a dopant's or impurity's charge states, levels and formation energy", "of": {"defect": "Co on Cd's site"}, "series": ["Guests on Cd's site in CdSe (P6_3mc)", "Co on Cd's site in different crystals"], "results": {"r²SCAN+rVV10": {"method": {"name": "r²SCAN+rVV10 supercell at one k-point, searched from several starting structures in PBEsol, corrected for its size, and set against HSE06's band edges, with the energies of the states that are stable or nearly so from a larger supercell of 96 atoms at four k-points", "program": "VASP 6.6.1 for the supercells and the alignment of the band edges, and our DFT code for the host's permittivities, gap in HSE06 and competing phases, with our own scripts for the search, the relaxations and the size correction", "known_error": "As it's run here, against 45 measured levels of 3d metals on a site (19 in Si or Ge), this method was 0.21 eV off on average, or 17% of the gap (101% at worst), and mostly too high, where guessing mid-gap is 24% off. Any that it didn't find in the gap (8) count as at its edge. That missed our pass mark, since it often mistook the change from one guest to another. As it's run here, 30 levels of 3d metals were 0.19 eV from measured ones on average, or 22% of their mean depth, and mostly too high. Any that it didn't find in the gap (1) count as at its edge. The tests of the method as it's run here weren't blind: the calculation, and our rules for which values count, were refined after results on those cases had been seen, though nothing was fitted to them. With earlier builds and no larger supercell, a blind test passed our mark on 28 levels of Ti to Cu, nearly all in tetrahedral semiconductors, whose depths were 0.18 eV from measured ones on average (21% of the mean depth), though both in gaps of over 3.5 eV were 0.8 eV too high. Formation energies were checked only for 8 interstitial 3d metals in Si, and were 0.43 eV (16%) from measured ones on average, and mostly too low.", "formation_energies": "They are VASP's, all raised by 0.03 eV, which is our DFT code's difference from it on single points at a charge of 0, each with its own elements. That is because VASP's PAW files here are lighter."}, "values": {"host_band_gap_in_HSE06_eV": 1.58, "stable_charges": [1, 0], "transition_levels": [{"charges": "+1/0", "above_valence_band_eV": 0.03, "below_conduction_band_eV": 1.56}], "formation_energy_with_fermi_level_at_valence_band_top_eV": {"+1": 0.21, "0": 0.24, "-1": 2.32}, "formation_energy_with_fermi_level_in_mid_gap_eV": 0.24, "growth_for_these_energies": {"favours_the_defect": "most", "chemical_potentials_from_elements_at_0_K_eV": {"Co": 0.0, "Cd": -0.82}, "in_equilibrium_with": ["elemental Co", "solid Co₃Se₄ from the Materials Project"]}, "unpaired_electrons": {"+1": 4, "0": 3}}, "bader_charges": {"method": "Bader's partition of r²SCAN+rVV10's density in our DFT code, on VASP's structures and spins, in units of e. They are usually much smaller than formal charges.", "by_the_cell's_charge": {"+1": {"guest": 0.9, "atom_that_it_replaces": 0.82, "nearest_neighbours": [{"element": "Se", "count": 4, "mean_charge": -0.76, "in_the_perfect_crystal": -0.82}]}, "0": {"guest": 0.85, "atom_that_it_replaces": 0.82, "nearest_neighbours": [{"element": "Se", "count": 4, "mean_charge": -0.82, "in_the_perfect_crystal": -0.82}]}}}, "second_code": {"method": "Our DFT code repeated the stable states in r²SCAN+rVV10 as single points on VASP's structures and spins, with its own PAW files and its own energies of the elements. It then searched each for a lower electronic state, with the spin free and the atoms held. The structures, the band edges, any change in a larger supercell and any hydrogen-like estimate are taken from the first calculation, so those aren't checked.", "levels_above_valence_band": {"(+1/0)": {"VASP_eV": 0.03, "dft_eV": 0.01, "difference_as_percent_of_the_gap": -0.9}}, "formation_energy_from_the_elements_in_mid_gap": {"VASP_eV": 1.03, "dft_eV": 1.06, "difference_as_percent": 2.9}, "search_by_charge": {"+1": "It found no state more than 0.05 eV lower.", "0": "It found no state more than 0.05 eV lower."}}}, "HSE06": {"method": {"name": "HSE06 supercell at one k-point, with the atoms relaxed from where r²SCAN+rVV10 left them after a search in PBEsol, and corrected for its size, with r²SCAN+rVV10's changes of energy in a larger supercell of 96 atoms at four k-points", "program": "Our DFT code, after the semilocal runs in VASP 6.6.1, with our own scripts for the search, the relaxations and the size correction", "known_error": "As it's run here, against 45 measured levels of 3d metals on a site (19 in Si or Ge), this method was 0.18 eV off on average, or 16% of the gap (101% at worst), where guessing mid-gap is 24% off. Any that it didn't find in the gap (7) count as at its edge. That missed our pass mark, since it often mistook the change from one guest to another. As it's run here, 30 levels of 3d metals were 0.18 eV from measured ones on average, or 21% of their mean depth. Any that it didn't find in the gap (5) count as at its edge. The tests of the method as it's run here weren't blind: the calculation, and our rules for which values count, were refined after results on those cases had been seen, though nothing was fitted to them."}, "values": {"host_band_gap_eV": 1.58, "stable_charges": [0], "transition_levels": []}}, "DD-RSH-CAM": {"method": {"name": "DD-RSH-CAM supercell at one k-point, with the atoms relaxed from where r²SCAN+rVV10 left them after a search in PBEsol, and corrected for its size, with r²SCAN+rVV10's changes of energy in a larger supercell of 96 atoms at four k-points", "program": "Our DFT code, after the semilocal runs in VASP 6.6.1, with our own scripts for the search, the relaxations and the size correction", "known_error": "As it's run here, against 42 measured levels of 3d metals on a site (19 in Si or Ge), this method was 0.23 eV off on average, or 19% of the gap (89% at worst), where guessing mid-gap is 24% off. Any that it didn't find in the gap (7) count as at its edge. That missed our pass mark, since it often mistook the change from one guest to another. It gave no value for 3 more. As it's run here, 27 levels of 3d metals were 0.44 eV from measured ones on average, or 51% of their mean depth. We count that as a miss. Any that it didn't find in the gap (7) count as at its edge. It gave no value for 3 more, which may be the harder ones. The tests of the method as it's run here weren't blind: the calculation, and our rules for which values count, were refined after results on those cases had been seen, though nothing was fitted to them."}, "values": {"host_band_gap_eV": 2.1, "stable_charges": [0], "transition_levels": []}}}, "agreement": "The functionals r²SCAN+rVV10, HSE06 and DD-RSH-CAM disagree on whether this defect can turn positive (a donor level): in r²SCAN+rVV10 it is stable at a charge of +1 and 0; in HSE06 and DD-RSH-CAM at 0. A level counts here however deep it is, and needn't dope the crystal. No level has a value in two of them. These results aren't independent: the hybrids start from r²SCAN+rVV10's structures and spins, or from each other's, and try no other charge, and r²SCAN+rVV10 takes HSE06's band edges.", "formation_energy_from_the_elements_in_mid_gap": {"about": "The guest comes from its element at 0 K, and any atom that it replaces returns to its own, so no compound limits their chemical potentials. The Fermi level is in the middle of HSE06's gap, and each method has its own lowest charge there. The elements have r²SCAN's structures and magnetic orders in each method, but for weak moments and moves worth under 0.05 eV, and any change that r²SCAN found in a larger supercell is added in each. Unless it's noted otherwise, the r²SCAN and rev-vdW-DF2 values are VASP's, shifted by our DFT code's difference from it on single points in r²SCAN. The HSE06 value comes from the same code and supercells as its levels, with no dispersion forces. The rev-vdW-DF2 value comes from single points in VASP on r²SCAN's structures and spins, at each charge within 0.5 eV of the lowest in r²SCAN. HSE06's and rev-vdW-DF2's formation energies haven't been checked against measurements. HSE06's value rests on elemental Co, and a hybrid is poorly suited to a magnetic metal.", "r²SCAN+rVV10": {"program": "VASP, shifted towards our DFT code", "charge": 0, "energy_eV": 1.06}, "HSE06": {"program": "our DFT code", "charge": 0, "energy_eV": -0.03, "by_charge_with_fermi_level_at_valence_band_top_eV": {"0": -0.03}}, "rev-vdW-DF2": {"program": "VASP, shifted towards our DFT code", "charge": 0, "energy_eV": 1.44}, "agreement": {"on_the_sign": "too near zero to tell", "spread_eV": 1.47, "spread_as_percent_of_the_mean_size": 174}}, "explaining_quantities": {"about": "These are for the first supercell, and the charges that came out stable, except those whose energy is only an estimate. Each functional relaxes from the last one's structure, and stops once it's predicted to gain under 8 meV more (16 in r²SCAN, after its first step), so distances may be a few hundredths of an Å off its own minimum, or still the last one's. One k-point can split bonds that should be equal, by as much as 6% for a soft centre in a narrow gap, and so a splitting of that size doesn't show a real distortion. A guest's move off its site may be false too. Orbitals are Kohn–Sham ones at the supercell's one k-point, which misses the band edges, and count from that functional's own valence-band top with no correction for the cell's charge, so they aren't transition levels. The nearest atoms needn't all be bonded.", "host_band_edges_on_r²SCAN+rVV10's_structure_with_the_mean_potentials_aligned": {"r²SCAN+rVV10": {"valence_band_top_eV": 0.0, "conduction_band_bottom_eV": 1.07}, "HSE06": {"valence_band_top_eV": -0.29, "conduction_band_bottom_eV": 1.3}}, "host_static_permittivity_in_r²SCAN_principal_values": [9.4, 9.4, 9.9], "r²SCAN+rVV10": {"moments_and_shares": "within VASP's atomic spheres", "nearest_atoms_of_the_replaced_atom_Å": {"Se": [2.64, 2.64, 2.64, 2.65]}, "by_charge": {"+1": {"no_atom_moved_in_this_functional": true, "nearest_atoms_Å": {"Se": [2.38, 2.38, 2.38, 2.38]}, "guest_off_its_site_Å": 0.02, "largest_move_of_a_host_atom_Å": 0.27, "the_cell's_moment_μB": 4, "moment_on_the_guest_μB": 2.58, "highest_filled_orbital": {"eV": -0.2, "percent_on_the_guest": 3}, "lowest_empty_orbital": {"eV": -0.01, "percent_on_the_guest": 71}}, "0": {"nearest_atoms_Å": {"Se": [2.43, 2.43, 2.43, 2.44]}, "guest_off_its_site_Å": 0.02, "largest_move_of_a_host_atom_Å": 0.22, "the_cell's_moment_μB": 3, "moment_on_the_guest_μB": 2.44, "highest_filled_orbital": {"eV": -0.12, "percent_on_the_guest": 7}, "lowest_empty_orbital": {"eV": 1.69, "percent_on_the_guest": 74}}}}, "HSE06": {"moments_and_shares": "Hirshfeld's and Voronoi's, in our DFT code", "nearest_atoms_of_the_replaced_atom_Å": {"Se": [2.64, 2.64, 2.64, 2.65]}, "by_charge": {"0": {"nearest_atoms_Å": {"Se": [2.47, 2.47, 2.47, 2.48]}, "guest_off_its_site_Å": 0.02, "largest_move_of_a_host_atom_Å": 0.18, "the_cell's_moment_μB": 3, "moment_on_the_guest_μB": 2.64, "highest_filled_orbital": {"eV": -0.18, "percent_on_the_guest": 2}, "lowest_empty_orbital": {"eV": 2.58, "percent_on_the_guest": 14}}}}, "DD-RSH-CAM": {"moments_and_shares": "Hirshfeld's and Voronoi's, in our DFT code", "nearest_atoms_of_the_replaced_atom_Å": {"Se": [2.64, 2.64, 2.64, 2.65]}, "by_charge": {"0": {"nearest_atoms_Å": {"Se": [2.51, 2.51, 2.51, 2.52]}, "guest_off_its_site_Å": 0.02, "largest_move_of_a_host_atom_Å": 0.15, "the_cell's_moment_μB": 3, "moment_on_the_guest_μB": 2.84, "highest_filled_orbital": {"eV": -0.2, "percent_on_the_guest": 1}, "lowest_empty_orbital": {"eV": 3.19, "percent_on_the_guest": 2}}}}}, "structure": {"host": {"relaxed_in": "r²SCAN+rVV10", "relaxed_by": "our DFT code", "cell": {"a": 4.316, "c": 7.043}, "sites": [["Cd", "2b", "1/3", "2/3", 0], ["Se", "2b", "1/3", "2/3", 0.3757]], "starting_structure": "a measured one from the Crystallography Open Database"}, "defect_in_r²SCAN+rVV10": {"supercell_vectors_Å": [[8.633, 0.0, -7.043], [-4.316, 7.476, -7.043], [4.316, 7.476, 7.043]], "the_16_nearest_atoms_from_the_guest_by_charge_Å": {"+1": [["Se", 0.01, -0.01, 2.38], ["Se", -1.94, -1.11, -0.81], ["Se", 1.93, -1.14, -0.79], ["Se", -0.01, 2.24, -0.81], ["Cd", 0.0, 2.47, 3.46], ["Cd", -2.14, -1.24, 3.46], ["Cd", 2.14, 3.69, 0.01], ["Cd", 2.15, -1.24, 3.46], ["Cd", 0.01, 2.44, -3.49], ["Cd", 2.13, -1.24, -3.49], ["Cd", 4.27, 0.01, -0.05], ["Cd", -4.27, 0.0, 0.01], ["Cd", -2.12, -1.23, -3.5], ["Cd", -2.13, -3.71, -0.05], ["Cd", -2.15, 3.7, -0.05], ["Cd", 2.13, -3.72, 0.01]], "0": [["Se", -1.99, -1.14, -0.81], ["Se", 1.98, -1.15, -0.8], ["Se", 0.01, 2.29, -0.81], ["Se", 0.01, 0.01, 2.44], ["Cd", -2.11, -1.22, 3.47], ["Cd", -2.11, -1.22, -3.47], ["Cd", 2.14, -1.23, -3.46], ["Cd", -4.25, 0.0, 0.01], ["Cd", 0.02, 2.46, -3.47], ["Cd", 2.14, -1.22, 3.47], ["Cd", 0.01, 2.46, 3.47], ["Cd", 2.13, 3.68, 0.01], ["Cd", 2.14, -3.69, 0.01], ["Cd", -2.13, -3.69, -0.04], ["Cd", -2.12, 3.7, -0.05], ["Cd", 4.26, 0.0, -0.04]]}}}, "notes": {"on all the methods": ["Charges from +3 to −1 were calculated, in a supercell of 48 atoms whose images lie 11.1 Å apart. There, at one mean-value k-point, away from Γ, VASP relaxed 40 defect structures with PBEsol, and then, with r²SCAN+rVV10, the best at each charge that the defect held. A relaxation stops, often at its first step in the second functional, once it is predicted to gain under 4 meV more in the first or 8 meV in the second (16 after its first step), and that gain is counted. One that runs out of steps may have up to 50 meV left. The size correction (after Kumagai and Oba) uses a static permittivity of 9.4 to 10.0 by axis. Of the structures in PBEsol, 12 began from random distortions, at charges of +1, 0 and −1. Where PBEsol left other forms near the best there, the lowest few were relaxed in r²SCAN+rVV10 too. That stage found no clearly lower state that is counted.", "Only the nearest neighbours are listed, so longer bonds may be left out.", "Every value leaves out spin–orbit coupling, which in r²SCAN+rVV10 narrows the host's gap by 0.12 eV (11%).", "The host was relaxed with its symmetry kept. On a coarser k-mesh that both codes took, VASP's gap with the supercell's PAW files differs from our DFT code's in HSE06 by −0.005 eV (−0.3%), and in DD-RSH-CAM by +0.011 eV (+0.5%).", "DD-RSH-CAM's share of exact exchange comes from the electronic permittivity in r²SCAN, and wasn't made self-consistent. Fitted to the screening in the random-phase approximation on r²SCAN's bands, its inverse range is 1.19 Å⁻¹.", "The search can still miss a lower structure. In 91 settled defects of a random sample, twelve further random starting structures at each charge that they held lowered the least energy at some Fermi level by over 0.1 eV in 11, in r²SCAN's first supercell. The median of those falls was 0.4 eV (17% of the gap), and the largest 1.9 eV. Counting unstable charges too, 27 of 424 states fell by over 0.1 eV. This record's values include no such further random structures.", "To scale any error here, 0.1 eV is 6.3% of this crystal's gap in HSE06. The tests and other runs of ours that the methods' notes cite mostly used earlier builds of the programs."], "on r²SCAN+rVV10": ["Aligned by the mean electrostatic potential, HSE06's valence-band top lies 0.29 eV below r²SCAN+rVV10's, and its conduction-band bottom 0.22 eV above r²SCAN+rVV10's, whose gap is 1.07 eV with the supercell's settings. Unless it is said below, a deep level stays put while those edges move, so its depth changes by that edge's shift.", "With r²SCAN+rVV10, VASP also relaxed the states that are stable or nearly so in a larger supercell, of 96 atoms whose images lie 14.1 Å apart, and corrected them likewise. That changed their energies by −0.06 eV at +1 and −0.01 eV at 0. In that cell they and the perfect crystal were last relaxed with four k-points in place of one, which by itself changed their energies by up to 0.06 eV. The results include those changes, while the structures are the first cell's. Any other charge takes the change of the nearest one that was repeated. Counting from the valence-band top, the first cell alone gave no level in the gap.", "No negative state was found to be stable in the gap (though the crossing (0/−1) lies only 0.49 eV inside the conduction band).", "At a charge of +1, with four unpaired electrons and 75% of the atoms' spin on one Co, it has 4 Se at 2.38 Å, where Cd had 4 Se at 2.64 Å. At a charge of 0, with three unpaired electrons and 90% of the atoms' spin on one Co, it has 4 Se at 2.43 Å, where Cd had 4 Se at 2.64 Å.", "Where Co has a partly filled d or f shell, its levels are less sure, since r²SCAN misplaces such a shell.", "With the Fermi level at the valence-band top, the formation energy is 1.48 eV at a charge of +3. By these runs that charge is never stable, and in a larger cell the defect may not keep it.", "The level (+1/0) lies inside r²SCAN's own valence band, and would leave the gap if it moved with that edge to HSE06's. The level (+1/0) lies so near the valence-band top that the charge +1 may not be stable.", "The chemical potentials rest on energies at 0 K in r²SCAN+rVV10, by our DFT code, of the elements, the host and any competing phases, each relaxed within its symmetry and searched for lower magnetic states in small cells. Those phases were picked from lists of known and predicted crystals by earlier calculations and learned potentials' estimates, so one may have been missed. Unmeasured cells that seem to be only the host with a little of the guest weren't counted."], "on HSE06": ["Our DFT code then relaxed the perfect cell and four of the defect's structures in HSE06, on the same lattice but without dispersion forces. The perfect cell's atoms hardly moved. The valence-band top and the gap of 1.58 eV are HSE06's by our DFT code for the crystal's own cell, whose atoms were relaxed likewise, but on a k-mesh and with its symmetry kept. That hardly changed the gap.", "At each structure's end our DFT code searched for a lower electronic state, with the net spin free. The atoms were held in that search, so it can miss a state that is lower only once they have moved. At a charge of +3 it found a state 0.35 eV lower, with a net moment of 0.0 μB, which isn't counted, since a carrier is in a band or a wide orbital there, which gains too much by exchange with itself in so small a cell. At a charge of +1 it found a state 0.17 eV lower, with a net moment of 2.0 μB, which isn't counted, since a carrier is in a band or a wide orbital there, which gains too much by exchange with itself in so small a cell.", "With r²SCAN+rVV10, VASP also relaxed the states that are stable or nearly so in a larger supercell, of 96 atoms whose images lie 14.1 Å apart, and corrected them likewise. That changed their energies by −0.06 eV at +1 and −0.01 eV at 0. In that cell they and the perfect crystal were last relaxed with four k-points in place of one, which by itself changed their energies by up to 0.06 eV. HSE06 wasn't run in that cell, and its energies at those charges are given the same changes. Any other charge takes the change of the nearest one that was repeated.", "The defect is neutral at every Fermi level, with no level found in the gap. No positive state was found to be stable in the gap (though the crossing (+1/0) lies only 0.44 eV inside the valence band). No negative state was found to be stable in the gap.", "Counting from the valence-band top, the study from r²SCAN+rVV10's energies, in the same gap, has (+1/0) at 0.03 eV.", "At a charge of 0, with three unpaired electrons and 88% of the atoms' spin on one Co, it has 4 Se at 2.47 Å, where Cd had 4 Se at 2.64 Å.", "The defect's own relaxation in HSE06 gained 0.07 eV at +3, 0.05 eV at +1, 0.03 eV at 0 and 0.05 eV at −1.", "Where Co has a partly filled d or f shell, its levels are less sure, since its starting structures and spins come from semilocal functionals, and a hybrid too can misplace such a shell."], "on DD-RSH-CAM": ["Our DFT code then relaxed the perfect cell and four of the defect's structures in DD-RSH-CAM, on the same lattice but without dispersion forces. The perfect cell's atoms hardly moved. The valence-band top and the gap of 2.10 eV are DD-RSH-CAM's by our DFT code for the crystal's own cell, whose atoms were relaxed likewise, but on a k-mesh and with its symmetry kept. That hardly changed the gap. DD-RSH-CAM's share of exact exchange falls from 100% at short range to 16% at long range, which is the inverse of the crystal's electronic permittivity, and is half way between at 0.4 Å.", "At each structure's end our DFT code searched for a lower electronic state, with the net spin free. The atoms were held in that search, so it can miss a state that is lower only once they have moved. At a charge of −1 it found a state 0.65 eV lower, with a net moment of 2.0 μB, which isn't counted, since a carrier is in a band or a wide orbital there, which gains too much by exchange with itself in so small a cell.", "With r²SCAN+rVV10, VASP also relaxed the states that are stable or nearly so in a larger supercell, of 96 atoms whose images lie 14.1 Å apart, and corrected them likewise. That changed their energies by −0.06 eV at +1 and −0.01 eV at 0. In that cell they and the perfect crystal were last relaxed with four k-points in place of one, which by itself changed their energies by up to 0.06 eV. DD-RSH-CAM wasn't run in that cell, and its energies at those charges are given the same changes. Any other charge takes the change of the nearest one that was repeated.", "The defect is neutral at every Fermi level, with no level found in the gap. No positive state was found to be stable in the gap. No negative state was found to be stable in the gap.", "Counting from the valence-band top, the study from r²SCAN+rVV10's energies, in HSE06's gap of 1.6 eV, has (+1/0) at 0.03 eV. That puts (+1/0) 1.56 eV below HSE06's conduction-band bottom.", "At a charge of 0, with three unpaired electrons and 95% of the atoms' spin on one Co, it has 4 Se at 2.51 Å, where Cd had 4 Se at 2.64 Å.", "In DD-RSH-CAM some of the charge is in a band at a charge of +3 and +1, so those are left out.", "The defect's own relaxation in DD-RSH-CAM gained 0.11 eV at 0 and 0.12 eV at −1.", "Where Co has a partly filled d or f shell, its levels are less sure, since its starting structures and spins come from semilocal functionals, and a hybrid too can misplace such a shell."]}, "run_times": ["HSE06 single point, with a search for lower states, in our DFT code (48 atoms): 529 s on 8 vCPUs (Intel Xeon).", "HSE06 relaxation, with a search for lower states, in our DFT code, 5 runs (48 atoms): 148 to 6,345 s each on 8 vCPUs (AMD EPYC, Intel Xeon).", "HSE06 band edges of the host in our DFT code (4 atoms): 16 s on 16 vCPUs (Intel Xeon).", "HSE06 relaxation of the host's own cell in our DFT code (4 atoms): 55 s on 8 vCPUs (Intel Xeon).", "DD-RSH-CAM single point, with a search for lower states, in our DFT code (48 atoms): 553 s on 8 vCPUs (Intel Xeon).", "DD-RSH-CAM relaxation, with a search for lower states, in our DFT code, 5 runs (48 atoms): 525 to 7,157 s each on 8 vCPUs (AMD EPYC, Intel Xeon).", "DD-RSH-CAM band edges of the host in our DFT code (4 atoms): 17 s on 16 vCPUs (Intel Xeon).", "DD-RSH-CAM relaxation of the host's own cell in our DFT code (4 atoms): 51 s on 8 vCPUs (Intel Xeon).", "HSE06 single point of a reference in our DFT code, 2 runs (2 atoms): 35 to 239 s each on 8 vCPUs (AMD EPYC).", "r²SCAN+rVV10 single point, with a search for lower states, in our DFT code, 3 runs (48 atoms): 48 to 487 s each on 8 vCPUs (AMD EPYC).", "r²SCAN+rVV10 single point of a reference in our DFT code, 2 runs (2 atoms): 4 to 22 s each on 8 vCPUs (AMD EPYC)."]}